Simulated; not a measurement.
{"formula": "SrRh2SiP", "space_group": "I4mm", "property": "plasma frequency and Fermi velocity", "method": {"name": "r²SCAN", "program": "The DFT code and BoltzTraP2 26.3.1", "known_error": "In our tests on 28 metals, its plasma frequencies missed the measured ones by 13% in the median and were mostly too high, most of all in the magnets Fe and FeSn, at 1.7 and 2.6 times the measured."}, "notes": ["BoltzTraP2 interpolated the bands from 210 irreducible k-points. The sums over the Fermi surface are at 300 K, without spin–orbit coupling. The plasma frequency is Drude's, unscreened. All electrons are taken to have one mean free path λ, which isn't calculated. Correlations that make electrons heavier are left out."], "structure": {"cell": {"a": 4.071, "c": 10.576}, "sites": [["Sr", "2a", 0, 0, 0], ["Rh", "4b", 0, 0.5, 0.2456], ["Si", "2a", 0, 0, 0.3614], ["P", "2a", 0, 0, 0.6275]], "relaxed_in": "r²SCAN", "starting_structure": "a calculated one from the Open Quantum Materials Database"}, "values": {"plasma_frequency_eV": 3.61, "rms_fermi_velocity_1e5_m_per_s": 4.23, "resistivity_times_mean_free_path_1e-16_ohm_m2": 16.9, "lowest_plasma_frequency_eV": 3.52, "highest_plasma_frequency_eV": 3.77, "resistivity_times_mean_free_path_along_best_axis_1e-16_ohm_m2": 16.6, "resistivity_times_mean_free_path_along_worst_axis_1e-16_ohm_m2": 17.6}, "ground_state": {"method": "r²SCAN", "program": "dft", "energy_above_hull_meV_per_atom": 30, "magnetic_order": "none"}, "notes_on_the_results": {"notes": ["The plasma frequency is 3.52 eV in the ab plane and 3.77 along c, with a root mean square of 3.61. On their own k-mesh, these sums have 0.49 states per eV and atom at the Fermi level.", "The resistivity times λ is 16.6 × 10⁻¹⁶ Ω m² in the ab plane and 17.6 along c, with a harmonic mean of 16.9."]}, "run_times": {"this_property": ["r²SCAN single point with band energies, 3 runs (5 atoms, 512 k-points): from 12 s (bands at 89 k-points) to 24 s (bands at 320 k-points) on 4 vCPUs (AMD EPYC), summing to 52 s.", "BoltzTraP2, band interpolation and Boltzmann transport, 2 runs (5 atoms, 4 bands): 5 s (89 irreducible k-points) and 5 s (210 irreducible k-points) on 4 vCPUs (Intel Xeon).", "Together these used 4.1 vCPU-minutes."]}}